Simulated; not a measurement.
{"formula": "Ba2Cu3ZnF14", "space_group": "C2/c", "property": "Bader charges", "method": {"name": "r²SCAN, with Bader's analysis of the density", "program": "our DFT code", "known_error": "In our tests on over 100 crystals, our DFT code's and VASP's mean charges of an element differed by 0.01 e in the median, and by about 0.3 e at most, in perchlorates, where our DFT code's match a calculation with all the electrons."}, "notes": ["Sites are numbered by element in the order of the structure's list, and are given only where an element's atoms differ by 0.05 e or more.", "A Bader charge is not an oxidation state: in a salt it's usually smaller, and in an alloy it also counts how the atoms share the space.", "Our own script averages the atoms' charges, and gives any maximum of the density on a bond between two like atoms of a non-metal or metalloid to those atoms.", "The remaining notes are on the crystal's structure and ground state.", "r²SCAN can choose the wrong magnetic order, or give one to a crystal that really has none."], "caution": "The crystal's structure or ground state is in some doubt; see the notes after the results.", "values": {"mean_charges_e": {"Ba": 1.76, "Cu": 1.65, "Zn": 1.55, "F": -0.72}, "charges_of_unlike_sites_e": {"Cu1": 1.54, "Cu2": 1.71}, "mean_basin_volumes_Å3": {"Ba": 22.7, "Cu": 7.4, "Zn": 9.1, "F": 12.6}}, "structure": {"cell": {"a": 13.663, "b": 5.187, "c": 14.285, "beta": 91.36}, "sites": [["Ba", "8f", 0.1904, 0.4431, 0.1195], ["Cu", "4a", 0, 0, 0], ["Cu", "8f", 0.1166, 0.491, 0.3734], ["Zn", "4e", 0, 0.9407, 0.25], ["F", "8f", 0.0085, 0.3989, 0.6631], ["F", "8f", 0.0538, 0.0564, 0.1225], ["F", "8f", 0.0755, 0.305, 0.4815], ["F", "8f", 0.1142, 0.1956, 0.292], ["F", "8f", 0.1236, 0.2113, 0.954], ["F", "8f", 0.1664, 0.2998, 0.7768], ["F", "8f", 0.2455, 0.4261, 0.4151]], "relaxed_in": "r²SCAN", "starting_structure": "a calculated one from the Materials Project"}, "ground_state": {"method": "r²SCAN", "program": "our DFT code", "energy_above_hull_meV_per_atom": 19, "magnetic_order": "antiferromagnetic"}, "notes_on_the_results": {"notes": ["The remaining notes are on the crystal's structure and ground state.", "Started from a learned potential's guess instead, DFT relaxes the crystal into another form, with space group C2/c and 12.95 Å³ per atom, which is 4 meV per atom lower.", "Without a U, the gap in r²SCAN of a compound with moments on an open d shell can be several times too narrow."]}, "run_times": {"this_property": ["Our DFT code, r²SCAN single point with Bader charges (80 atoms, 48 k-points, spin-polarised): 5.7 min on 16 vCPUs (AMD EPYC)."]}}